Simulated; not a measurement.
{"formula": "Mg3TeSe2", "space_group": "Cc", "property": "point defect", "of": {"defect": "Te vacancy"}, "method": {"name": "HSE06 supercell at one k-point, with the atoms held where r²SCAN+rVV10 left them after a search in PBEsol, and corrected for its size", "program": "VASP 6.6.1, with our DFT code for the band gap and the permittivities, and pydefect 0.10.1 for the correction", "known_error": "Seven anion vacancies' levels were 0.5 eV from measured ones on average."}, "notes": ["Charges from +2 to −2 were calculated, in a supercell of 48 atoms whose images lie 11.4 Å apart. There, at one mean-value k-point, away from Γ, VASP relaxed 13 defect structures with PBEsol, and then, with r²SCAN+rVV10, the best at each charge that the defect held. A relaxation stops, often at its first step in the second functional, once it is predicted to gain under 4 meV more in the first or 8 meV in the second, and that gain is counted. One that runs out of steps may have up to 50 meV left. The size correction (after Kumagai and Oba) uses a static permittivity of 6.9 to 7.0 by axis.", "The remaining notes are on the crystal's structure and ground state.", "The gap in r²SCAN+rVV10 is typically 20 to 30% too narrow, by our tests.", "With spin–orbit coupling a gap in r²SCAN+rVV10 is usually too narrow, so it needn't be nearer the real one than the gap without."], "caution": "Some of these results are doubtful; see the notes after them.", "structure": {"cell": {"a": 7.461, "b": 12.939, "c": 7.452, "beta": 109.3}, "sites": [["Mg", "4a", 0, 0.0824, 0], ["Mg", "4a", 0.0262, 0.239, 0.5018], ["Mg", "4a", 0.031, 0.4057, 0.0222], ["Te", "4a", 0.3934, 0.086, 0.1308], ["Se", "4a", 0.3928, 0.2544, 0.6339], ["Se", "4a", 0.3947, 0.4175, 0.1332]], "relaxed_in": "r²SCAN+rVV10", "starting_structure": "a calculated one from the Alexandria database"}, "values": {"host_band_gap_eV": 3.24, "stable_charges": [2, 0, -1], "transition_levels": [{"charges": "+2/0", "above_valence_band_eV": 1.82, "below_conduction_band_eV": 1.42}, {"charges": "0/-1", "above_valence_band_eV": 3.14, "below_conduction_band_eV": 0.11}]}, "ground_state": {"method": "r²SCAN+rVV10", "program": "our DFT code", "energy_above_hull_meV_per_atom": 27, "magnetic_order": "none"}, "notes_on_the_results": {"notes": ["VASP then ran HSE06 on five of the defect's structures and on the perfect cell, with the atoms held. Those are the states that were stable in r²SCAN or might become so, and the hybrid hasn't tested any other charge. The valence-band top is the perfect cell's highest level, moved by r²SCAN's step from its k-point to the true top, and the gap of 3.2 eV is HSE06's by our DFT code. These values leave out spin–orbit coupling, which narrows the ground state's gap by 0.13 eV.", "As the Fermi level rises through the gap, the defect's charge goes from +2 to 0, then −1. (+2/0) lies 1.82 eV above the valence-band top and 1.42 eV below the conduction-band bottom. It takes more than one electron at once (negative U), and there the charge +1 lies 0.14 eV higher. (0/−1) lies 3.14 eV above the valence-band top and 0.11 eV below the conduction-band bottom.", "Counting from the valence-band top, the study from r²SCAN+rVV10's energies, in the same gap, has (+2/0) at 1.73 eV; (0/−1) at 3.10 eV.", "At a charge of +2, its 4 nearest Mg (at first 2.77 Å away) move about 0.6 Å outwards. At a charge of 0, its 4 nearest Mg (at first 2.77 Å away) move about 0.4 Å inwards. At a charge of −1, with one unpaired electron and 53% of the atoms' spin on four Mg, its 4 nearest Mg (at first 2.77 Å away) move by 0.4 to 0.7 Å inwards.", "The level (0/−1) lies so near the conduction-band bottom that the charge −1 may not be stable. HSE06 often makes so wide a gap too narrow, by a few tenths of an eV or, in the widest, by over 2 eV, so levels may lie further from one edge or both than is given, and one just inside the true gap may be missed."]}, "run_times": {"this_property": ["Our DFT code, r²SCAN single point, 2 runs (12 atoms): 14 s (3×3×3 k-mesh) and 37 s (5×5×5 k-mesh) on 4 vCPUs (AMD EPYC).", "Our DFT code, r²SCAN single point with band energies (12 atoms, 3×3×3 k-mesh, bands at 77 k-points): 17 s on 16 vCPUs (AMD EPYC).", "Our DFT code, r²SCAN single point with band energies, 2 runs (12 atoms): 19 s (3×3×3 k-mesh, bands at 10 k-points) and 27 s (4×4×4 k-mesh, bands at 4 k-points) on 4 vCPUs (AMD EPYC).", "Our DFT code, HSE06 single point with band energies (12 atoms, 3×3×3 k-mesh, bands at 2 k-points): 2.1 min on 16 vCPUs (AMD EPYC).", "Our DFT code, r²SCAN DFPT Γ-point phonons, permittivity and Born charges with their ground state (12 atoms, 3×3×3 k-mesh, further k-points of its own for the field's response): 74 s on 16 vCPUs (AMD EPYC).", "pydefect, finite-size charge corrections, 18 runs: 2 to 3 s each on 4 vCPUs, summing to 38 s.", "Its runs, timed or not, include those on the perfect crystal, and the semilocal search for the defect's structures."]}}